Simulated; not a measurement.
{"formula": "LaYTe3", "space_group": "Cmcm", "property": "point defect", "of": {"defect": "Te vacancy", "site": ["Te", "8f", 0, 0.3549, 0.562]}, "method": {"name": "HSE06 supercell at one k-point, with the atoms held where r²SCAN+rVV10 left them after a search in PBEsol, and corrected for its size", "program": "VASP 6.6.1, with our DFT code for the band gap and the permittivities, and pydefect 0.10.1 for the correction", "known_error": "Seven anion vacancies' levels were 0.5 eV from measured ones on average."}, "notes": ["A shallow level's depth isn't the hybrid's own, since the model takes its mass and permittivity from the study in r²SCAN.", "The remaining notes are on the crystal's structure and ground state.", "With spin–orbit coupling a gap in r²SCAN+rVV10 is usually too narrow, so it needn't be nearer the real one than the gap without."], "caution": "Some of these results are doubtful; see the notes after them.", "values": {"host_band_gap_eV": 0.57, "stable_charges": [2, 1, 0], "further_charges_may_be_stable": true, "transition_levels": [{"charges": "+2/+1", "above_valence_band_eV": 0.48, "below_conduction_band_eV": 0.09, "kind": "shallow donor"}, {"charges": "+1/0", "above_valence_band_eV": 0.55, "below_conduction_band_eV": 0.02, "kind": "shallow donor"}]}, "structure": {"cell": {"a": 4.362, "b": 14.216, "c": 10.85}, "sites": [["La", "4c", 0, 0.25, 0.25], ["Y", "4a", 0, 0, 0], ["Te", "4c", 0, 0.9134, 0.25], ["Te", "8f", 0, 0.3549, 0.562]], "relaxed_in": "r²SCAN+rVV10", "starting_structure": "a calculated one from the Alexandria database"}, "ground_state": {"method": "r²SCAN+rVV10", "program": "our DFT code", "energy_above_hull_meV_per_atom": 5, "magnetic_order": "none"}, "notes_on_the_results": {"notes": ["Charges from +2 to 0 were calculated, in a supercell of 50 atoms whose images lie 10.9 Å apart. There, at one mean-value k-point, away from Γ, VASP relaxed six defect structures with PBEsol, and then, with r²SCAN+rVV10, the best at each charge that the defect held. A relaxation stops, often at its first step in the second functional, once it is predicted to gain under 4 meV more in the first or 8 meV in the second, and that gain is counted. One that runs out of steps may have up to 50 meV left. The size correction (after Kumagai and Oba) uses a static permittivity of 17 to 20 by axis. Of two sites it is on the one that is lowest at a charge of +2, by 0.23 eV in PBEsol. Its other charges were started only there, and on another site its levels may differ.", "VASP then ran HSE06 on two of the defect's structures and on the perfect cell, with the atoms held. Those are the states that were stable in r²SCAN or might become so, and the hybrid hasn't tested any other charge. The valence-band top is the perfect cell's highest level, moved by r²SCAN's step from its k-point to the true top, and the gap of 0.6 eV is HSE06's by our DFT code. These values leave out spin–orbit coupling, which narrows the ground state's gap by 0.17 eV.", "As the Fermi level rises through the gap, the defect's charge goes from +2 to +1, then 0. (+2/+1) is shallow: no deeper state of its electron was found, and a hydrogen-like model with a calculated band mass of 0.58 free-electron masses binds it by roughly 0.088 eV. (+1/0) is shallow: no deeper state of its electron was found, and a hydrogen-like model with a calculated band mass of 0.58 free-electron masses binds it by roughly 0.022 eV. No negative state was found to be stable in the gap.", "Counting from the valence-band top, the study from r²SCAN+rVV10's energies, in the same gap, has (+2/+1) shallow, about 0.088 eV from the conduction-band bottom by a hydrogen-like model; (+1/0) shallow, about 0.022 eV from the conduction-band bottom by a hydrogen-like model.", "At a charge of +2, its 2 nearest Y (at first 3.08 Å away) move about 0.3 Å outwards, and its 3 nearest La (at first 3.34 to 3.70 Å away) move about 0.2 Å outwards.", "In HSE06 some of the charge is in a band at a charge of +1, so that state is left out.", "Much of the conduction-band bottom lies on La, whose 4f levels r²SCAN+rVV10 misplaces, so the defect's levels are less sure than usual. No run was made at a negative charge, since the search stops where PBEsol shows no level of the defect's own for more electrons, so such a state isn't ruled out.", "These further numbers aren't settled. A state at a charge of +1 isn't counted, since some of the charge is in a band. If it is counted, then by HSE06's own states, at +2 and +1, (+2/+1) lies 0.05 eV inside the conduction band. The energy of so spread an electron depends on the cell. At its one k-point, the perfect crystal's lowest empty level lies 0.34 eV above the conduction-band bottom, and the electron gains up to 0.08 eV by exchange with itself.", "The remaining notes are on the crystal's structure and ground state.", "In r²SCAN+rVV10, a gap as narrow as this crystal's is often half the real one, or less."]}, "run_times": {"this_property": ["Our DFT code, r²SCAN single point, 2 runs (10 atoms): 12 s (48 k-points) and 18 s (108 k-points) on 4 vCPUs (AMD EPYC).", "Our DFT code, r²SCAN single point with band energies (10 atoms, 80 k-points, bands at 102 k-points): 14 s on 16 vCPUs (AMD EPYC).", "Our DFT code, r²SCAN single point with band energies (10 atoms, 80 k-points, bands at 19 k-points): 16 s on 4 vCPUs (AMD EPYC).", "Our DFT code, HSE06 single point with band energies (10 atoms, 48 k-points, bands at 1 k-point): 4.0 min on 16 vCPUs (AMD EPYC).", "Our DFT code, r²SCAN single point with band energies (10 atoms, 81 k-points, bands at 4 k-points): 12 s on 4 vCPUs (AMD EPYC).", "Our DFT code, r²SCAN DFPT Γ-point phonons, permittivity and Born charges with their ground state (10 atoms, 108 k-points, further k-points of its own for the field's response): 1.9 min on 16 vCPUs (AMD EPYC).", "pydefect, finite-size charge corrections, 7 runs: 2 to 3 s each on 4 vCPUs (AMD EPYC), summing to 20 s.", "Its runs, timed or not, include those on the perfect crystal, and the semilocal search for the defect's structures."]}}